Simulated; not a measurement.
{"formula": "PuHICl", "space_group": "R3m", "property": "effective masses", "method": {"name": "r²SCAN+rVV10 without spin–orbit coupling or phonons, as the bare bands' conductivity masses, averaged over each edge's carriers at 300 K", "program": "The DFT code and BoltzTraP2 26.3.1"}, "notes": ["A carrier's mass is the harmonic mean over directions.", "The distance to the next band is the least at one k-point, among the states within 0.1 eV of the edge.", "The masses are averaged over magnetic domains.", "The moments are held in their order, which a real crystal may have lost at 300 K. Another order, even of nearly the same energy, can halve or double a heavy mass.", "Values are capped at 50 mₑ. A heavier mass is only rough, and the interpolation's noise can make it far too light.", "The magnetic cell is 4 times as large as the crystal's primitive cell. That folds the bands, so the next band can be the same one, brought from another wavevector.", "In reality an actinide's 5f bands are much changed by spin–orbit coupling and by correlation, which are left out, so the figures for any edge that is made of them are only a rough guide.", "The remaining notes are on the crystal's structure and ground state.", "A partly filled 5f shell has several states in r²SCAN, and a calculation can end in one that is up to 0.1 eV per atom above the lowest, with another gap and another ranking of the magnetic orders.", "r²SCAN puts the filled 5f levels of plutonium too high and the empty ones too low, so the real gap may be much wider than r²SCAN's, as it was by 1.5 to 2 eV in our tests of three dioxides.", "With spin–orbit coupling a gap in r²SCAN+rVV10 is usually too narrow, so it needn't be nearer the real one than the gap without.", "r²SCAN+rVV10 can choose the wrong magnetic order, or give one to a crystal that really has none."], "caution": "Some of these results are doubtful; see the notes after them.", "structure": {"cell": {"a": 3.982, "c": 21.243}, "sites": [["Pu", "3a", 0, 0, 0], ["H", "3a", 0, 0, 0.3369], ["I", "3a", 0, 0, 0.77], ["Cl", "3a", 0, 0, 0.5871]], "relaxed_in": "r²SCAN+rVV10", "starting_structure": "a calculated one from the Alexandria database"}, "values": {"electron_mass_mₑ": "over 50", "electron_masses_by_direction_mₑ": {"in the ab plane": 38, "along c": "over 50"}, "electron_density_of_states_mass_mₑ": 22, "effective_density_of_conduction_states_at_300_K_per_cm3": 2.6e+21, "distance_to_the_next_conduction_band_of_its_spin_eV": 0.0, "hole_mass_mₑ": 38, "hole_masses_by_direction_mₑ": {"in the ab plane": 26, "along c": "over 50"}, "hole_density_of_states_mass_mₑ": 19, "effective_density_of_valence_states_at_300_K_per_cm3": 2.1e+21, "distance_to_the_next_valence_band_of_its_spin_eV": 0.0}, "ground_state": {"method": "r²SCAN+rVV10", "program": "dft", "energy_above_hull_meV_per_atom": 4, "magnetic_order": "antiferromagnetic"}, "notes_on_the_results": {"notes": ["Electrons: 37.9 mₑ in the ab plane and 950 along c, with a harmonic mean of 56. Their density-of-states mass, with all bands and valleys, is 22.2 mₑ. At the edge's own wavevector, the next band of its spin lies 0.08 eV higher. Among the states within 0.1 eV of the edge, that vertical distance falls to zero.", "Holes: 26.4 mₑ in the ab plane and 300 along c, with a harmonic mean of 38.0. Their density-of-states mass, with all bands and valleys, is 19.0 mₑ. At the edge's own wavevector, the next band of its spin lies 0.06 eV lower. Among the states within 0.1 eV of the edge, that vertical distance falls to zero.", "The gap of these bands, 0.60 eV, is well under HSE06's, 2.98, so their edges may be other states than the real ones, or have other shapes.", "The remaining notes are on the crystal's structure and ground state.", "The ground state's moments on plutonium are the spins alone, without the orbital moments that spin–orbit coupling brings. The real moments on plutonium, and their order, may be quite different, or they may vanish.", "In its magnetic order, a distortion shifts atoms by up to 0.02 Å, which is averaged out in the structure that is given."], "on_the_method": {"known_error": "We have no test on magnets or on bands as narrow as its electrons' and holes', whose masses depend strongly on the functional, and whose real carriers often hop as small polarons."}}, "run_times": {"this_property": ["r²SCAN+rVV10 single point with band energies, 4 runs (16 atoms, 128 k-points, spin-polarised): from 1.9 min (bands at 50 k-points) to 4.9 min (bands at 122 k-points) on 16 vCPUs, summing to 12 min.", "BoltzTraP2, band interpolation and Boltzmann transport (16 atoms, 16 bands, 140 irreducible k-points): 7 s on 4 vCPUs (AMD EPYC).", "Together these used 3.3 vCPU-hours."]}}